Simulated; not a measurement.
{"formula": "Sc4GeSbSe2", "space_group": "P2/m", "property": "relaxed structure and formation energy", "method": {"name": "r²SCAN", "program": "dft", "known_error": "On compounds other than oxides and halides in our tests, it missed measured formation enthalpies by 0.06 eV per atom and volumes by 1.6% on average. Its competing phases and elements may have used any of our builds. Put on one zero, their energies agreed within 0.13 meV per atom in nine of ten, but about one magnetic run in fifty ended in another state."}, "notes": ["A learned potential took the relaxation's first steps, and DFT finished it. No distortion of lower symmetry was looked for, except any that an order of spins or orbitals brings, so the crystal may be unstable against one.", "The values with spin–orbit coupling rest on a further run, with no atom moved. All the others leave it out.", "The hull is built from a list of measured and predicted phases of these elements, in the same method. Most of those were relaxed by a learned potential and then loosely by DFT, which in a few left the potential's cell as it was.", "In our tests the cohesive energies of 22 transition metals missed by 0.4 eV per atom on average, and a compound carries its elements' errors in proportion.", "The states at the Fermi level are averaged over about 0.1 eV.", "A label such as Sc1 counts that element's sites, in the structure's order.", "Our list of phases has no other structure of this formula, so none was compared."], "values": {"formation_energy_eV_per_atom": -1.447, "energy_above_hull_meV_per_atom": 36, "cohesive_energy_eV_per_atom": 4.9, "band_gap_eV": 0.0, "states_at_fermi_level_per_eV_per_atom": 0.27, "unenhanced_sommerfeld_coefficient_mJ_per_K2_per_mol_of_atoms": 0.63, "density_g_per_cm3": 5.03, "volume_Å3_per_atom": 21.94, "magnetic_order": "none", "formation_energy_with_spin_orbit_eV_per_atom": -1.446, "band_gap_with_spin_orbit_eV": 0.0, "states_at_fermi_level_with_spin_orbit_per_eV_per_atom": 0.27, "dimensions_of_bonding": 3, "is_polar": false, "nearest_neighbours_Å": {"Sc–Ge": 2.72, "Sc–Se": 2.76, "Sc–Sb": 2.84}, "neighbours": {"Sc1": "1 Ge at 2.72 Å, 3 Se (2 at 2.76 and 1 at 2.89 Å) and 2 Sb at 2.84 Å", "Sc2": "2 Ge at 2.73 Å, 3 Se (1 at 2.76 and 2 at 2.87 Å) and 1 Sb at 2.84 Å", "Ge": "6 Sc (2 at 2.72 and 4 at 2.73 Å) [octahedron]", "Sb": "6 Sc at 2.84 Å [octahedron, angles 87 to 93°]", "Se1": "6 Sc at 2.76 Å [SeSc₆ octahedron, angles 87 to 93°]", "Se2": "6 Sc (4 at 2.87 and 2 at 2.89 Å) [SeSc₆ octahedron, angles 87 to 93°]"}, "shortest_distances_of_other_pairs_Å": {"Sc–Sc": 3.78, "Ge–Ge": 3.94, "Sb–Sb": 3.94, "Ge–Sb": 3.96}, "lowest_mixture_of_other_formulas": [{"formula": "Sc3GeSe2", "space_group": "Immm", "share_of_atoms": 0.75, "formation_energy_eV_per_atom": -1.603, "structure_is_from": "OQMD"}, {"formula": "ScSb", "space_group": "Fm-3m", "share_of_atoms": 0.25, "formation_energy_eV_per_atom": -1.121, "structure_is_from": "the Materials Project"}], "energy_above_that_mixture_meV_per_atom": 36}, "structure": {"cell": {"a": 6.872, "b": 3.945, "c": 6.863, "beta": 109.34}, "sites": [["Sc", "2m", 0.2353, 0, 0.7505], ["Sc", "2n", 0.2347, 0.5, 0.2417], ["Ge", "1a", 0, 0, 0], ["Sb", "1e", 0.5, 0.5, 0], ["Se", "1f", 0, 0.5, 0.5], ["Se", "1g", 0.5, 0, 0.5]], "relaxed_in": "r²SCAN", "before_relaxation": {"source": "a calculated one from the Alexandria database", "space_group": "P2/m", "cell": {"a": 6.869, "b": 3.951, "c": 6.881, "beta": 109.25}, "sites": [["Sc", "2m", 0.235, 0, 0.7481], ["Sc", "2n", 0.2358, 0.5, 0.2437], ["Ge", "1a", 0, 0, 0], ["Sb", "1e", 0.5, 0.5, 0], ["Se", "1f", 0, 0.5, 0.5], ["Se", "1g", 0.5, 0, 0.5]]}}, "notes_on_the_results": {"notes": ["Through its 3 Se, each Sc shares edges with 3 Sc, and corners with 9 Sc (Sc–Se–Sc 87 to 180°). That count leaves out Ge and Sb.", "The formation energy is relative to hcp Sc (ferromagnetic in r²SCAN, unlike the real metal; the moments lower that metal by about 40 meV per Sc atom), diamond Ge, rhombohedral Sb and trigonal Se.", "No lower state came from starting with parallel spins."]}, "run_times": {"relaxation_and_ground_state": ["The learned potential PET-MAD, first guess at the structure, which DFT may not use (8 atoms): 11 s on 4 vCPUs (AMD EPYC).", "r²SCAN single point, 2 runs (8 atoms): 13 s (225 k-points, light settings) and 14 s (54 k-points, spin-polarised) on 4 vCPUs.", "r²SCAN single point, 3 runs (8 atoms): from 7 s (225 k-points, spin-polarised, light settings) to 9 s (490 k-points) on 16 vCPUs (AMD EPYC), summing to 24 s.", "r²SCAN relaxation, 2 runs (8 atoms): 13 s (240 k-points, 5 steps) and 18 s (490 k-points, 3 steps) on 16 vCPUs (AMD EPYC).", "r²SCAN single point with band energies (8 atoms, 250 k-points, bands at 366 k-points): 10 s on 16 vCPUs (AMD EPYC).", "r²SCAN single point with density of states (8 atoms, 120 k-points, 960-point k-mesh for the density of states): 11 s on 16 vCPUs (AMD EPYC).", "r²SCAN+SOC single point with density of states (8 atoms, 120 k-points, 960-point k-mesh for the density of states): 33 s on 16 vCPUs (AMD EPYC).", "Together these used 32 vCPU-minutes."]}}